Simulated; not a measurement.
{"formula": "SmVO4", "space_group": "I4_1/amd", "property": "refractive index and optical absorption", "method": {"name": "r²SCAN by independent particles, moved to HSE06's gap, without excitons, local fields, phonons or spin–orbit coupling", "program": "our DFT code"}, "notes": ["The 4f electrons of Sm are held in the core, so every transition from or to them is missing, and the real crystal can absorb light below these onsets.", "The onsets share the error of HSE06's gap. In our tests on 35 oxides of early transition metals to which it gave over 4 eV, HSE06's gap was always wider than the measured one, mostly an edge of absorption, by 1.0 eV on average.", "The remaining notes are on the crystal's structure and ground state.", "Sm is calculated as trivalent, with its 4f electrons held in the core, so their moment and levels are left out. Its PAW file is pslibrary's, regenerated with an added f projector that was set by agreement with VASP.", "The gap in r²SCAN is usually too narrow, but the 4f levels that are left out, above all Pr's and Tb's, can really lie inside a wide gap, and make the real one narrower still."], "structure": {"origin_choice": 2, "cell": {"a": 7.271, "c": 6.369}, "sites": [["Sm", "4a", 0, 0.75, 0.125], ["V", "4b", 0, 0.25, 0.375], ["O", "16h", 0, 0.069, 0.204]], "relaxed_in": "r²SCAN", "starting_structure": "a measured one from the Crystallography Open Database"}, "values": {"refractive_index_at_long_wavelengths": 2.02, "electronic_permittivity": 4.07, "refractive_index_at_589_nm": 2.07, "refractive_index_at_589_nm_by_polarisation": {"across c": 2.0, "along c": 2.18}, "birefringence_at_long_wavelengths": 0.166, "birefringence_at_589_nm": 0.18, "abbe_number": 29, "onset_of_direct_absorption_at_1_per_μm_eV": 4.83, "onset_above_band_gap_eV": 0.32, "onset_of_direct_absorption_at_10_per_μm_eV": 5.24, "direct_absorption_at_589_nm_per_μm": 0, "efficiency_of_an_ideal_solar_cell_0.5_μm_thick_by_direct_absorption_percent": 0.0}, "ground_state": {"method": "r²SCAN", "program": "our DFT code", "energy_above_hull_meV_per_atom": 0, "magnetic_order_without_4f_moments": "none"}, "notes_on_the_results": {"notes": ["Every transition is moved up by 1.15 eV, which makes the least direct gap 4.51 eV, as in HSE06. That is also its band gap.", "The transition across r²SCAN's least direct gap, at Γ, is forbidden or nearly so: its Kane energy 2|p|²/m is under 0.01 eV. The first transition at that point whose mean Kane energy is 1 eV or more lies 0.39 eV higher.", "Direct absorption that is under 1 per μm, but can still matter in a thick piece, begins at the least direct gap of 4.51 eV.", "Some polarisation reaches 1 per μm at 4.82 eV, and at 4.90 eV all of them do, a spread of 0.08 eV. By axis, it is first reached at 4.82 eV across c and 4.90 eV along c.", "Up to 12 eV, the mean ε₂, smoothed, has peaks of 5.7 at 5.7 eV, 3.9 at 6.4 eV, 6.5 at 8.1 eV and 5.0 at 10.4 eV."], "on_the_method": {"known_error": "We have no test with 4f electrons held in the core, and in our tests on 54 other crystals with direct gaps over 1.2 eV, it missed the refractive index measured below the gap by 3% on average."}}, "run_times": {"this_property": ["Our DFT code, HSE06 single point with band energies (12 atoms, 3×3×3 k-mesh, bands at 5 k-points): 27 s on 16 vCPUs (Intel Xeon).", "Our DFT code, r²SCAN single point with independent-particle optics, 2 runs (12 atoms, 5×5×5 k-mesh): 8 s (1 k-point for the optics, 40 empty bands) and 67 s (57 empty bands) on 4 vCPUs (AMD EPYC).", "Together these used 12 vCPU-minutes."]}}